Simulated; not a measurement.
{"formula": "YAgF4", "space_group": "P4/mmm", "property": "electronic permittivity and Born charges", "method": {"name": "HSE06 perturbation theory, with the ions held, on the structure from r²SCAN", "program": "dft", "known_error": "In our tests of HSE06 on 19 crystals without moments, the electronic permittivity was typically 2% from the measured one, and at worst 35% too low."}, "notes": ["The indices and the reflectance, at normal incidence, hold well below the gap and above the vibrations, and the polarisability is by Clausius and Mossotti's relation. A single permittivity is a mean over directions, and the single index and the reflectance follow from the mean electronic permittivity. The principal indices are listed lowest first, and the birefringence is their spread.", "Tensors have x along a and y in the plane of a and b, and a Born tensor is that of the atom at its site's listed position, with a row for each direction of the field.", "The structure's stability wasn't tested in HSE06.", "The remaining notes are on the crystal's structure and ground state.", "r²SCAN puts Cu's and Ag's filled d levels too high, so such a compound's gap is typically 1 to 2 eV too narrow, and can close."], "caution": "The crystal's structure or ground state is in some doubt; see the notes after the results.", "structure": {"cell": {"a": 3.817, "c": 5.851}, "sites": [["Ag", "1a", 0, 0, 0], ["Y", "1d", 0.5, 0.5, 0.5], ["F", "4i", 0, 0.5, 0.2852]], "relaxed_in": "r²SCAN", "starting_structure": "a calculated one, made by putting other elements into a structure from the Materials Project or the Crystallography Open Database and relaxing it with the learned potential PET-OMat"}, "values": {"electronic_permittivity": 2.45, "refractive_index": 1.56, "principal_refractive_indices": [1.563, 1.563, 1.566], "birefringence": 0.003, "reflectance_below_the_gap": 0.048, "electronic_polarisability_Å3_per_formula_unit": 6.62, "electronic_permittivity_tensor": [[2.44, 0, 0], [0, 2.44, 0], [0, 0, 2.45]], "born_charges_e": [{"site": "Ag", "mean": 1.39, "tensor": [[1.26, 0, 0], [0, 1.26, 0], [0, 0, 1.66]]}, {"site": "Y", "mean": 3.72, "tensor": [[3.88, 0, 0], [0, 3.88, 0], [0, 0, 3.39]]}, {"site": "F", "mean": -1.28, "tensor": [[-1.55, 0, 0], [0, -1.02, 0], [0, 0, -1.26]]}]}, "ground_state": {"method": "r²SCAN", "program": "dft", "energy_above_hull_meV_per_atom": 43, "magnetic_order": "none"}, "notes_on_the_results": {"notes": ["The remaining notes are on the crystal's structure and ground state.", "The crystal lies 43 meV per atom above another structure of this formula, one built by analogy with a form of KGdF₄, in space group Pnma."]}, "run_times": {"this_property": ["HSE06 single point (6 atoms, 36 k-points): 5 s on 16 vCPUs (AMD EPYC).", "HSE06 DFPT permittivity and Born charges with their ground state (6 atoms, 36 k-points, further k-points of its own for the field's response): 18 s on 16 vCPUs (AMD EPYC).", "Together these used 6.1 vCPU-minutes."]}}